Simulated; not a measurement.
{"formula": "NaVSi2O6", "space_group": "C2/c", "property": "electric field gradients and quadrupole couplings", "method": {"name": "r²SCAN+U (U = 1 eV on V)", "program": "dft", "known_error": "In our tests on 74 crystals, none a known magnet or with a U, 83 quadrupole couplings lay typically 10% from the measured ones, but small ones can be far off, and in four salts with nearly degenerate d orbitals Fe's Mössbauer splittings were mostly 1.6 to 3 times too large."}, "notes": ["The gradients are for atoms at rest. Vzz is the tensor's principal value of largest size. A coupling is the size of eQVzz/h, for the isotope's tabulated quadrupole moment Q (Stone, IAEA, INDC(NDS)-0833, 2021). A site's number counts its element's sites in the structure's order.", "The gradients are those of the magnetic state, whose order, uneven filling of the orbitals or slight distortion can give a site a gradient or an asymmetry that the structure's symmetry forbids. Where it makes a site's atoms differ, the largest is given. An NQR line leaves out the hyperfine field of that order, which would split it.", "The remaining notes are on the crystal's structure and ground state.", "In our tests on oxides, the gap in r²SCAN with a U missed measured ones by 0.5 eV on average, and was about as often too wide as too narrow.", "r²SCAN+U can choose the wrong magnetic order, or give one to a crystal that really has none."], "caution": "Some of these results are doubtful; see the notes after them.", "structure": {"cell": {"a": 9.657, "b": 8.72, "c": 5.303, "beta": 106.69}, "sites": [["Na", "4e", 0, 0.199, 0.25], ["V", "4e", 0, 0.5935, 0.25], ["Si", "8f", 0.2078, 0.091, 0.7581], ["O", "8f", 0.1165, 0.4189, 0.1479], ["O", "8f", 0.1372, 0.2573, 0.6904], ["O", "8f", 0.1475, 0.01, 0.9852]], "relaxed_in": "r²SCAN+U (U = 1 eV on V)", "starting_structure": "a measured one from the Crystallography Open Database"}, "values": {"sites": {"Na": {"Vzz_1e21_V_per_m2": 1.29, "asymmetry": 0.11, "Vzz_axis": "at 54° to its shortest bond (to O)", "isotope": "23Na", "quadrupole_coupling_size_MHz": 3.24, "highest_NQR_line_MHz": 1.62}, "V": {"Vzz_1e21_V_per_m2": -8.26, "asymmetry": 0.01, "isotope": "51V", "quadrupole_coupling_size_MHz": 10.4, "highest_NQR_line_MHz": 2.23}, "Si": {"Vzz_1e21_V_per_m2": -3.05, "asymmetry": 0.14}, "O1": {"Vzz_1e21_V_per_m2": 5.19, "asymmetry": 0.82, "isotope": "17O", "quadrupole_coupling_size_MHz": 3.21, "highest_NQR_line_MHz": 0.876}, "O2": {"Vzz_1e21_V_per_m2": 6.48, "asymmetry": 0.39, "isotope": "17O", "quadrupole_coupling_size_MHz": 4.01, "highest_NQR_line_MHz": 1.17}, "O3": {"Vzz_1e21_V_per_m2": 8.73, "asymmetry": 0.16, "isotope": "17O", "quadrupole_coupling_size_MHz": 5.4, "highest_NQR_line_MHz": 1.61}}}, "ground_state": {"method": "r²SCAN+U", "program": "dft", "energy_above_hull_meV_per_atom": 0, "magnetic_order": "antiferromagnetic"}, "notes_on_the_results": {"notes": ["Where the asymmetry is near 1, Vzz's sign and axis say little.", "The remaining notes are on the crystal's structure and ground state.", "The electrons with a U may settle in several states, and this is the lowest that a search found in this cell."]}, "run_times": {"this_property": ["r²SCAN+U single point with electric field gradients (20 atoms, 175 k-points, spin-polarised): 32 s on 16 vCPUs (AMD EPYC)."]}}